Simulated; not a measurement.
{"material": "amorphous In₆₆Sn₂₄W₁₀ oxide", "family": "amorphous oxide semiconductors", "design": {"base": "In", "second": "W", "second_percent": 10, "third": "Sn", "third_percent": 24, "fourth": null, "fourth_percent": 0}, "nominal_atomic_percent": {"In": 23.83, "O": 63.9, "Sn": 8.66, "W": 3.61}, "method": "One cell of this glass, which learned potentials quenched from the melt and DFT then relaxed. One cell's values scatter about the glass's. Springs kept the hot anions from pairing. So fast a quench leaves more disorder than a real glass has, and the composition may really crystallise or unmix. VASP then calculated the cells in r²SCAN+rVV10 at one k-point, without spin. A cell counts as relaxed if no force is over 0.15 eV/Å. A learned potential proposes how the ions follow a strain or a field, and directions in which it slides are pinned. That can leave one cell's modulus a fifth too high. The moduli are Voigt's averages, an upper bound. Neighbours are counted within 1.32 times the cation's usual distance to its three nearest anions, and their means are over the cations. The mean bond length averages each kind of bond's median. The formation energy is from the elements' crystals and molecules, whose runs had their own cutoff and k-meshes, with no correction. The electrons' responses are plain r²SCAN's. The spectrum is of independent electrons on a finer mesh, with the empty bands raised by HSE06's shift. Tauc's line is fitted where α is 30,000 to 200,000 per cm, and no gap is given where it ends well below the cells' lowest transitions. The index is at 633 nm, from ε∞ in a finite field, with that spectrum's dispersion.", "check_against_measurements": {"summary": "Against measurements on dense films and bulk glasses of oxides and oxynitrides, this method's mean error, and its root-mean-square error in a change, were: density 1% low and 5% (45 cases); Young's modulus 18% low and 21% (29 cases); index 1% high and 3% (34 cases); dielectric constant κ 3% low and 37% (76 cases); Tauc gap 13% low and 23% (31 cases, and 1 with no value). Over amorphous materials of all sorts, they were 1% high and 2% for 50 bond lengths, and 1% high and 13% for 53 coordination numbers. No formation energy or thermal conductivity was compared.", "properties": {"density": {"bar": "met", "least_change_taken_as_resolved": "12%"}, "Young's modulus": {"bar": "missed, with an error in a change of 21% (23% among films), against a bar of 11% and 64% for predicting no change", "least_change_taken_as_resolved": "26%"}, "refractive index": {"bar": "missed, with an error in a change of 4.1% among films, against a bar of 3.5% and 19% for predicting no change", "least_change_taken_as_resolved": "7%"}, "dielectric constant κ": {"bar": "missed, with an error in a change of 37% (45% among films), against a bar of 15% and 90% for predicting no change", "least_change_taken_as_resolved": "57%"}, "mean bond length": {"bar": "missed, with an error in a change of 2.7% among films, against a bar of 2% and 22% for predicting no change", "least_change_taken_as_resolved": "4%"}, "mean coordination number": {"bar": "missed, with an error in a change of 13% (15% among films), against a bar of 10% and 69% for predicting no change", "least_change_taken_as_resolved": "17%"}}}, "atoms_in_the_cell": {"In": 24, "O": 64, "Sn": 8, "W": 4}, "density_g_per_cm3": 6.635, "youngs_modulus_gpa": 96.826, "mean_coordination": 5.694, "mean_bond_length_angstrom": 2.113, "formation_energy_ev_per_atom": -1.836, "bulk_modulus_gpa": 100.937, "shear_modulus_gpa": 36.126, "failures": [], "structure_from_the_learned_potential": {"cubic_cell_side_angstrom": 11.123, "positions_angstrom": {"In": [[10.659, 6.54, 2.022], [7.893, 3.516, 2.089], [5.528, 8.51, 4.069], [1.659, 0.47, 8.128], [4.085, 6.888, 9.338], [7.656, 2.764, 5.201], [5.714, 4.961, 7.298], [4.924, 11.087, 9.234], [2.328, 6.032, 6.437], [5.37, 9.615, 0.881], [8.477, 5.109, 10.287], [0.156, 0.754, 5.19], [3.199, 9.19, 6.581], [11.022, 2.727, 0.094], [5.285, 3.728, 10.46], [4.999, 4.784, 4.134], [7.782, 6.378, 4.657], [6.996, 8.283, 9.422], [10.993, 10.356, 1.761], [2.455, 4.191, 1.735], [8.879, 11.105, 7.361], [10.496, 2.93, 7.808], [2.838, 2.797, 5.237], [2.463, 3.342, 8.911]], "O": [[6.157, 10.317, 2.885], [9.683, 5.733, 3.835], [8.892, 10.364, 2.042], [10.241, 6.172, 0.07], [3.371, 3.572, 3.49], [6.881, 4.63, 5.561], [1.895, 9.755, 9.182], [5.597, 6.668, 4.877], [1.649, 10.745, 0.578], [3.815, 11.079, 7.45], [4.419, 5.531, 2.233], [1.405, 2.248, 1.472], [3.117, 7.476, 7.652], [4.203, 4.469, 8.826], [9.186, 3.521, 0.489], [0.516, 4.735, 2.507], [0.702, 2.591, 4.424], [8.577, 1.103, 9.414], [2.281, 7.84, 5.122], [5.797, 2.417, 6.792], [10.227, 0.756, 0.474], [4.719, 5.911, 11.013], [10.82, 0.854, 7.258], [5.833, 1.716, 9.918], [9.174, 3.113, 3.747], [4.987, 9.06, 9.771], [8.557, 2.158, 7.008], [4.414, 0.369, 1.443], [8.573, 9.175, 8.04], [7.018, 4.074, 8.916], [7.167, 1.524, 1.567], [10.39, 8.453, 6.137], [3.336, 8.839, 0.681], [4.225, 1.192, 4.554], [3.902, 4.652, 6.009], [6.779, 4.548, 0.528], [5.44, 7.92, 2.081], [0.709, 10.626, 3.642], [1.507, 4.351, 10.812], [7.048, 10.142, 10.81], [5.896, 6.812, 8.293], [7.658, 8.5, 4.401], [4.963, 9.692, 5.596], [6.967, 7.226, 0.16], [8.744, 6.399, 6.544], [6.63, 0.069, 7.68], [9.368, 10.921, 5.23], [10.94, 8.279, 3.021], [3.88, 3.015, 0.66], [0.238, 8.675, 0.412], [10.186, 4.023, 6.027], [0.699, 2.149, 9.322], [1.449, 10.312, 6.141], [10.128, 4.421, 9.172], [8.613, 6.937, 9.105], [6.212, 3.074, 3.434], [7.156, 5.694, 2.649], [1.447, 4.98, 8.058], [6.923, 0.77, 4.688], [1.106, 5.21, 4.994], [2.096, 2.269, 7.038], [11.112, 7.186, 8.333], [2.021, 7.143, 10.245], [3.138, 1.17, 9.713]], "Sn": [[5.565, 1.207, 2.932], [0.647, 8.886, 4.73], [0.502, 5.754, 9.719], [8.069, 10.337, 3.819], [8.286, 0.476, 0.266], [7.084, 2.11, 8.415], [5.33, 0.505, 6.114], [2.842, 1.254, 0.58]], "W": [[10.827, 4.268, 4.367], [5.91, 6.246, 1.319], [1.86, 8.962, 10.808], [9.541, 7.6, 7.561]]}}, "structure_relaxed_by_dft": {"cubic_cell_side_angstrom": 11.1, "positions_angstrom": {"In": [[10.649, 6.575, 2.006], [7.857, 3.55, 2.054], [5.487, 8.457, 4.155], [1.657, 0.469, 8.116], [4.08, 6.897, 9.314], [7.684, 2.742, 5.157], [5.701, 4.963, 7.252], [4.955, 11.082, 9.247], [2.327, 6.01, 6.396], [5.436, 9.503, 0.906], [8.487, 5.066, 10.209], [0.161, 0.763, 5.159], [3.198, 9.182, 6.627], [11.002, 2.695, 0.081], [5.296, 3.749, 10.437], [4.998, 4.751, 4.131], [7.771, 6.349, 4.677], [6.955, 8.298, 9.373], [10.958, 10.328, 1.772], [2.46, 4.177, 1.722], [8.875, 11.09, 7.335], [10.54, 2.943, 7.737], [2.832, 2.77, 5.216], [2.483, 3.327, 8.886]], "O": [[6.151, 10.26, 2.888], [9.629, 5.716, 3.78], [8.856, 10.329, 2.023], [10.227, 6.083, 0.088], [3.367, 3.541, 3.471], [6.907, 4.591, 5.545], [1.863, 9.72, 9.159], [5.573, 6.609, 4.968], [1.657, 10.693, 0.583], [3.807, 11.093, 7.458], [4.345, 5.512, 2.246], [1.41, 2.23, 1.473], [3.09, 7.441, 7.637], [4.208, 4.463, 8.796], [9.119, 3.417, 0.421], [0.518, 4.737, 2.473], [0.71, 2.599, 4.389], [8.579, 1.121, 9.374], [2.316, 7.843, 5.102], [5.778, 2.426, 6.776], [10.226, 0.716, 0.444], [4.683, 5.887, 10.989], [10.807, 0.846, 7.225], [5.847, 1.757, 9.891], [9.174, 3.092, 3.67], [4.956, 9.043, 9.663], [8.566, 2.154, 6.967], [4.42, 0.323, 1.432], [8.551, 9.164, 8.016], [7.024, 4.087, 8.865], [7.149, 1.544, 1.556], [10.392, 8.41, 6.152], [3.376, 8.806, 0.619], [4.219, 1.161, 4.535], [3.882, 4.606, 5.995], [6.8, 4.668, 0.495], [5.242, 7.873, 2.213], [0.758, 10.615, 3.621], [1.538, 4.322, 10.784], [6.988, 10.205, 10.734], [5.889, 6.788, 8.273], [7.628, 8.456, 4.423], [4.97, 9.67, 5.654], [6.737, 7.485, 0.271], [8.73, 6.36, 6.58], [6.632, 0.085, 7.665], [9.37, 10.873, 5.193], [10.868, 8.273, 3.084], [3.924, 2.996, 0.691], [0.255, 8.591, 0.488], [10.139, 4.012, 5.966], [0.707, 2.137, 9.295], [1.455, 10.293, 6.146], [10.134, 4.406, 9.116], [8.572, 6.958, 9.159], [6.2, 3.064, 3.411], [7.061, 5.705, 2.67], [1.448, 4.952, 8.022], [6.922, 0.757, 4.678], [1.073, 5.239, 4.96], [2.04, 2.275, 7.007], [11.081, 7.182, 8.38], [2.019, 7.109, 10.236], [3.148, 1.18, 9.7]], "Sn": [[5.557, 1.185, 2.91], [0.674, 8.889, 4.743], [0.526, 5.722, 9.701], [8.048, 10.281, 3.807], [8.27, 0.523, 0.237], [7.092, 2.129, 8.374], [5.323, 0.517, 6.113], [2.858, 1.239, 0.59]], "W": [[10.8, 4.262, 4.304], [5.806, 6.274, 1.348], [1.856, 8.932, 10.796], [9.524, 7.588, 7.572]]}}, "run_times": ["melt and quench on the learned potential PET-MAD-S 1.6 (with VASP's single points, to correct its pressure), 6 runs (99 to 103 atoms): 3,121 to 8,317 s each on 16 vCPUs (AMD EPYC).", "r²SCAN+rVV10 relaxation in VASP, 6 runs (99 to 103 atoms): 2,990 to 7,876 s each on 16 vCPUs (AMD EPYC, Intel Xeon).", "r²SCAN response to a field in VASP, 4 runs (99 to 103 atoms): 2,843 to 4,302 s each on 16 vCPUs (AMD EPYC).", "r²SCAN+rVV10 force constants in VASP, 4 runs (99 to 103 atoms): 861 to 2,423 s each on 16 vCPUs (AMD EPYC).", "r²SCAN+rVV10 elastic constants in VASP, 6 runs (99 to 103 atoms): 1,883 to 3,295 s each on 16 vCPUs (AMD EPYC).", "HSE06 levels in VASP, 4 runs (99 to 103 atoms): 363 to 570 s each on 16 vCPUs (AMD EPYC).", "r²SCAN optical spectrum in VASP, 4 runs (99 to 103 atoms): 1,411 to 3,201 s each on 16 vCPUs (AMD EPYC, Intel Xeon)."]}